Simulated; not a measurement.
{"material": "amorphous Nd₀.₇P₀.₃O₁.₈ on GaN", "family": "amorphous insulators on GaN and silicon carbide", "design": {"channel": "GaN", "host": "Nd", "guest": "P", "share": 0.3, "nitrogen": 0}, "what": "one periodic stack of amorphous Nd₀.₇P₀.₃O₁.₈ and GaN(0001), with two interfaces", "formula": "Ga120Nd25H18N120O74P11", "method": "Quenched from the melt with the learned potential PET-MAD, and partly relaxed in r²SCAN (our DFT code) with the channel's inner planes held. The barriers use this stack's line-up, HSE06 edges for the channel, and dielectric-dependent PBE0 edges for the vibrating glass. The channel is two mirrored halves, whose backs are capped with hydrogen and face each other across a gap.", "check_against_measurements": {"summary": "Barriers for holes were compared with 18 photoemission values from three groups, mostly of simple oxides on GaN. A change of insulator within one group's values was 0.63 eV off, against 1.03 eV for predicting no change, but among the metal oxides alone it was hardly better than predicting no change. Barriers for electrons failed the same check (1.6 eV off, no better than no change), and oxynitrides, the interface's own dipole and the other properties are unchecked.", "properties": {"barrier for holes": {"bar": "missed, with an error in a change of 0.63 eV, where 0.5 was allowed and predicting no change gives 1.03", "least_change_taken_as_resolved": "0.65 eV"}}, "failed": {"barrier for electrons": "an error in a change of 1.63 eV, against a bar of 0.50 and 1.60 for predicting no change"}}, "known_limit": "Against 12 measured cases on GaN and SiC, ten of this method's conduction edges were within about 0.8 eV, as often high as low. MgO's was about 3 eV too low, and that of an oxide of Al and Ti 1.5 eV too high. So a change in the barrier for electrons between insulators was no better than predicting none. Where our DFT code holds a lanthanide's 4f shell in the core, it uses pslibrary's PAW files with an added f projector. That projector was set by agreement with VASP, so a repeat in VASP isn't wholly independent.", "caveats": ["The learned potential treated Nd as La. DFT has Nd with its 4f shell in the core, so the edges leave out any 4f levels.", "By our own rule, a cell is partly crystallised if its cations' strongest Bragg peak is over half a perfect crystal's. Glassy ones have 0.15 to 0.4 of it, and some lie between.", "The hybrid's gaps of these glasses can miss those of real films by about 2 eV either way. Silica's is 9.9 eV against a measured 8.9 (Afanas'ev and Stesmans, 2000), and MgO's barriers on GaN are 2.3 eV for holes and 0.1 for electrons, against a measured 1.2 and 2.8 (Supardan and colleagues, 2019)."], "quench_ps": 14.1, "partly_crystallised": false, "strongest_bragg_peak_of_the_cations": 0.21, "barriers_ev": {"electrons": 2.446, "holes": 0.759}, "r2scan_gap_at_one_k_point_ev": 2.376, "largest_force_left_ev_angstrom": 0.234, "structure_from_learned_potential": {"lattice_angstrom": [[9.567, 5.524, 0.0], [-9.567, 5.524, 0.0], [0.0, 0.0, 46.582]], "sites_fractional": [["Ga", 0.9989, 0.5003, 0.5912], ["Ga", 0.1564, 0.8185, 0.6034], ["Ga", 0.0009, 0.995, 0.6045], ["Ga", 0.165, 0.3292, 0.6029], ["Ga", 0.3317, 0.6582, 0.6035], ["Ga", 0.3301, 0.1611, 0.6032], ["Ga", 0.5021, 0.4966, 0.598], ["Ga", 0.6662, 0.8303, 0.6013], ["Ga", 0.4989, 0.998, 0.6028], ["Ga", 0.6733, 0.3334, 0.6041], ["Ga", 0.8353, 0.6678, 0.5992], ["Ga", 0.8287, 0.1636, 0.6047], ["N", 0.1715, 0.6634, 0.5864], ["N", 0.326, 0.9912, 0.5904], ["N", 0.1652, 0.1634, 0.5892], ["N", 0.3326, 0.4942, 0.5882], ["N", 0.4976, 0.8283, 0.5896], ["N", 0.5015, 0.3266, 0.5894], ["N", 0.6675, 0.6659, 0.5864], ["N", 0.8339, 0.9987, 0.59], ["N", 0.6656, 0.1641, 0.5886], ["N", 0.8318, 0.5011, 0.5866], ["N", 0.0003, 0.8327, 0.5877], ["N", 0.9965, 0.3293, 0.5885], ["Ga", 0.1703, 0.6696, 0.545], ["Ga", 0.3324, 0.999, 0.5475], ["Ga", 0.1665, 0.1657, 0.5472], ["Ga", 0.3325, 0.4995, 0.5464], ["Ga", 0.4997, 0.8329, 0.5471], ["Ga", 0.5001, 0.3311, 0.5468], ["Ga", 0.6669, 0.6675, 0.5452], ["Ga", 0.834, 0.0, 0.5474], ["Ga", 0.6669, 0.1663, 0.5471], ["Ga", 0.8301, 0.4997, 0.5447], ["Ga", 0.0009, 0.8344, 0.5463], ["Ga", 0.9994, 0.3294, 0.5458], ["N", 0.0, 0.5, 0.5328], ["N", 0.1667, 0.8333, 0.5328], ["N", 0.0, 0.0, 0.5328], ["N", 0.1667, 0.3333, 0.5328], ["N", 0.3333, 0.6667, 0.5328], ["N", 0.3333, 0.1667, 0.5328], ["N", 0.5, 0.5, 0.5328], ["N", 0.6667, 0.8333, 0.5328], ["N", 0.5, 0.0, 0.5328], ["N", 0.6667, 0.3333, 0.5328], ["N", 0.8333, 0.6667, 0.5328], ["N", 0.8333, 0.1667, 0.5328], ["Ga", 0.0, 0.5, 0.4908], ["Ga", 0.1667, 0.8333, 0.4908], ["Ga", 0.0, 0.0, 0.4908], ["Ga", 0.1667, 0.3333, 0.4908], ["Ga", 0.3333, 0.6667, 0.4908], ["Ga", 0.3333, 0.1667, 0.4908], ["Ga", 0.5, 0.5, 0.4908], ["Ga", 0.6667, 0.8333, 0.4908], ["Ga", 0.5, 0.0, 0.4908], ["Ga", 0.6667, 0.3333, 0.4908], ["Ga", 0.8333, 0.6667, 0.4908], ["Ga", 0.8333, 0.1667, 0.4908], ["N", 0.1667, 0.6667, 0.4771], ["N", 0.3333, 1.0, 0.4771], ["N", 0.1667, 0.1667, 0.4771], ["N", 0.3333, 0.5, 0.4771], ["N", 0.5, 0.8333, 0.4771], ["N", 0.5, 0.3333, 0.4771], ["N", 0.6667, 0.6667, 0.4771], ["N", 0.8333, 1.0, 0.4771], ["N", 0.6667, 0.1667, 0.4771], ["N", 0.8333, 0.5, 0.4771], ["N", 0.0, 0.8333, 0.4771], ["N", 1.0, 0.3333, 0.4771], ["Ga", 0.1667, 0.6667, 0.4351], ["Ga", 0.3333, 1.0, 0.4351], ["Ga", 0.1667, 0.1667, 0.4351], ["Ga", 0.3333, 0.5, 0.4351], ["Ga", 0.5, 0.8333, 0.4351], ["Ga", 0.5, 0.3333, 0.4351], ["Ga", 0.6667, 0.6667, 0.4351], ["Ga", 0.8333, 1.0, 0.4351], ["Ga", 0.6667, 0.1667, 0.4351], ["Ga", 0.8333, 0.5, 0.4351], ["Ga", 0.0, 0.8333, 0.4351], ["Ga", 1.0, 0.3333, 0.4351], ["N", 0.0, 0.5, 0.4213], ["N", 0.1667, 0.8333, 0.4213], ["N", 0.0, 0.0, 0.4213], ["N", 0.1667, 0.3333, 0.4213], ["N", 0.3333, 0.6667, 0.4213], ["N", 0.3333, 0.1667, 0.4213], ["N", 0.5, 0.5, 0.4213], ["N", 0.6667, 0.8333, 0.4213], ["N", 0.5, 0.0, 0.4213], ["N", 0.6667, 0.3333, 0.4213], ["N", 0.8333, 0.6667, 0.4213], ["N", 0.8333, 0.1667, 0.4213], ["Ga", 0.0, 0.5, 0.3793], ["Ga", 0.1667, 0.8333, 0.3793], ["Ga", 0.0, 0.0, 0.3793], ["Ga", 0.1667, 0.3333, 0.3793], ["Ga", 0.3333, 0.6667, 0.3793], ["Ga", 0.3333, 0.1667, 0.3793], ["Ga", 0.5, 0.5, 0.3793], ["Ga", 0.6667, 0.8333, 0.3793], ["Ga", 0.5, 0.0, 0.3793], ["Ga", 0.6667, 0.3333, 0.3793], ["Ga", 0.8333, 0.6667, 0.3793], ["Ga", 0.8333, 0.1667, 0.3793], ["N", 0.1667, 0.6667, 0.3656], ["N", 0.3333, 1.0, 0.3656], ["N", 0.1667, 0.1667, 0.3656], ["N", 0.3333, 0.5, 0.3656], ["N", 0.5, 0.8333, 0.3656], ["N", 0.5, 0.3333, 0.3656], ["N", 0.6667, 0.6667, 0.3656], ["N", 0.8333, 1.0, 0.3656], ["N", 0.6667, 0.1667, 0.3656], ["N", 0.8333, 0.5, 0.3656], ["N", 0.0, 0.8333, 0.3656], ["N", 1.0, 0.3333, 0.3656], ["H", 0.3333, 1.0, 0.3437], ["H", 0.1667, 0.1667, 0.3437], ["H", 0.3333, 0.5, 0.3437], ["H", 0.5, 0.8333, 0.3437], ["H", 0.6667, 0.6667, 0.3437], ["H", 0.6667, 0.1667, 0.3437], ["H", 0.8333, 0.5, 0.3437], ["H", 0.0, 0.8333, 0.3437], ["H", 1.0, 0.3333, 0.3437], ["Ga", 0.0019, 0.5027, 0.0022], ["Ga", 0.17, 0.8387, 0.9963], ["Ga", 0.0032, 0.0025, 0.0037], ["Ga", 0.1625, 0.3317, 0.0052], ["Ga", 0.3343, 0.6616, 0.9988], ["Ga", 0.3337, 0.1727, 0.9973], ["Ga", 0.5057, 0.5015, 0.0019], ["Ga", 0.6697, 0.8349, 0.0006], ["Ga", 0.4986, 0.9969, 0.9968], ["Ga", 0.6635, 0.3323, 0.9975], ["Ga", 0.8361, 0.6707, 0.0036], ["Ga", 0.8342, 0.1708, 0.0012], ["N", 0.1703, 0.6716, 0.0124], ["N", 0.3356, 0.0044, 0.0114], ["N", 0.1681, 0.1672, 0.015], ["N", 0.3343, 0.4978, 0.0144], ["N", 0.5008, 0.8317, 0.0124], ["N", 0.5003, 0.3316, 0.0138], ["N", 0.6696, 0.671, 0.0153], ["N", 0.8347, 0.0044, 0.0139], ["N", 0.6644, 0.1651, 0.0121], ["N", 0.832, 0.4998, 0.0129], ["N", 0.0062, 0.8356, 0.0145], ["N", 0.9965, 0.3347, 0.0162], ["Ga", 0.168, 0.6687, 0.0551], ["Ga", 0.3338, 0.0008, 0.0542], ["Ga", 0.1682, 0.1665, 0.0567], ["Ga", 0.3344, 0.501, 0.0563], ["Ga", 0.5, 0.8336, 0.055], ["Ga", 0.4998, 0.332, 0.0555], ["Ga", 0.6667, 0.6674, 0.0568], ["Ga", 0.8331, 0.0007, 0.0563], ["Ga", 0.6654, 0.1662, 0.0549], ["Ga", 0.8322, 0.4987, 0.0557], ["Ga", 0.0023, 0.8335, 0.0563], ["Ga", 0.9988, 0.3332, 0.0574], ["N", 0.0, 0.5, 0.0695], ["N", 0.1667, 0.8333, 0.0695], ["N", 0.0, 0.0, 0.0695], ["N", 0.1667, 0.3333, 0.0695], ["N", 0.3333, 0.6667, 0.0695], ["N", 0.3333, 0.1667, 0.0695], ["N", 0.5, 0.5, 0.0695], ["N", 0.6667, 0.8333, 0.0695], ["N", 0.5, 0.0, 0.0695], ["N", 0.6667, 0.3333, 0.0695], ["N", 0.8333, 0.6667, 0.0695], ["N", 0.8333, 0.1667, 0.0695], ["Ga", 0.0, 0.5, 0.1115], ["Ga", 0.1667, 0.8333, 0.1115], ["Ga", 0.0, 0.0, 0.1115], ["Ga", 0.1667, 0.3333, 0.1115], ["Ga", 0.3333, 0.6667, 0.1115], ["Ga", 0.3333, 0.1667, 0.1115], ["Ga", 0.5, 0.5, 0.1115], ["Ga", 0.6667, 0.8333, 0.1115], ["Ga", 0.5, 0.0, 0.1115], ["Ga", 0.6667, 0.3333, 0.1115], ["Ga", 0.8333, 0.6667, 0.1115], ["Ga", 0.8333, 0.1667, 0.1115], ["N", 0.1667, 0.6667, 0.1253], ["N", 0.3333, 1.0, 0.1253], ["N", 0.1667, 0.1667, 0.1253], ["N", 0.3333, 0.5, 0.1253], ["N", 0.5, 0.8333, 0.1253], ["N", 0.5, 0.3333, 0.1253], ["N", 0.6667, 0.6667, 0.1253], ["N", 0.8333, 1.0, 0.1253], ["N", 0.6667, 0.1667, 0.1253], ["N", 0.8333, 0.5, 0.1253], ["N", 0.0, 0.8333, 0.1253], ["N", 1.0, 0.3333, 0.1253], ["Ga", 0.1667, 0.6667, 0.1673], ["Ga", 0.3333, 1.0, 0.1673], ["Ga", 0.1667, 0.1667, 0.1673], ["Ga", 0.3333, 0.5, 0.1673], ["Ga", 0.5, 0.8333, 0.1673], ["Ga", 0.5, 0.3333, 0.1673], ["Ga", 0.6667, 0.6667, 0.1673], ["Ga", 0.8333, 1.0, 0.1673], ["Ga", 0.6667, 0.1667, 0.1673], ["Ga", 0.8333, 0.5, 0.1673], ["Ga", 0.0, 0.8333, 0.1673], ["Ga", 1.0, 0.3333, 0.1673], ["N", 0.0, 0.5, 0.181], ["N", 0.1667, 0.8333, 0.181], ["N", 0.0, 0.0, 0.181], ["N", 0.1667, 0.3333, 0.181], ["N", 0.3333, 0.6667, 0.181], ["N", 0.3333, 0.1667, 0.181], ["N", 0.5, 0.5, 0.181], ["N", 0.6667, 0.8333, 0.181], ["N", 0.5, 0.0, 0.181], ["N", 0.6667, 0.3333, 0.181], ["N", 0.8333, 0.6667, 0.181], ["N", 0.8333, 0.1667, 0.181], ["Ga", 0.0, 0.5, 0.223], ["Ga", 0.1667, 0.8333, 0.223], ["Ga", 0.0, 0.0, 0.223], ["Ga", 0.1667, 0.3333, 0.223], ["Ga", 0.3333, 0.6667, 0.223], ["Ga", 0.3333, 0.1667, 0.223], ["Ga", 0.5, 0.5, 0.223], ["Ga", 0.6667, 0.8333, 0.223], ["Ga", 0.5, 0.0, 0.223], ["Ga", 0.6667, 0.3333, 0.223], ["Ga", 0.8333, 0.6667, 0.223], ["Ga", 0.8333, 0.1667, 0.223], ["N", 0.1667, 0.6667, 0.2368], ["N", 0.3333, 1.0, 0.2368], ["N", 0.1667, 0.1667, 0.2368], ["N", 0.3333, 0.5, 0.2368], ["N", 0.5, 0.8333, 0.2368], ["N", 0.5, 0.3333, 0.2368], ["N", 0.6667, 0.6667, 0.2368], ["N", 0.8333, 1.0, 0.2368], ["N", 0.6667, 0.1667, 0.2368], ["N", 0.8333, 0.5, 0.2368], ["N", 0.0, 0.8333, 0.2368], ["N", 1.0, 0.3333, 0.2368], ["H", 0.3333, 1.0, 0.2587], ["H", 0.1667, 0.1667, 0.2587], ["H", 0.3333, 0.5, 0.2587], ["H", 0.5, 0.8333, 0.2587], ["H", 0.6667, 0.6667, 0.2587], ["H", 0.6667, 0.1667, 0.2587], ["H", 0.8333, 0.5, 0.2587], ["H", 0.0, 0.8333, 0.2587], ["H", 1.0, 0.3333, 0.2587], ["P", 0.7869, 0.4157, 0.8787], ["P", 0.4314, 0.5876, 0.771], ["O", 0.1434, 0.6775, 0.6916], ["O", 0.154, 0.5457, 0.8302], ["P", 0.2467, 0.924, 0.7819], ["O", 0.3279, 0.1813, 0.6431], ["O", 0.4082, 0.6499, 0.7], ["O", 0.0472, 0.1679, 0.7857], ["Nd", 0.6816, 0.5185, 0.9287], ["Nd", 0.0063, 0.8014, 0.6775], ["P", 0.4774, 0.6641, 0.8866], ["O", 0.9397, 0.8078, 0.7754], ["O", 0.154, 0.8064, 0.7571], ["Nd", 0.2076, 0.592, 0.7299], ["Nd", 0.0264, 0.3538, 0.7975], ["O", 0.9823, 0.4004, 0.7469], ["O", 0.8852, 0.1624, 0.7252], ["O", 0.9146, 0.8673, 0.8393], ["P", 0.6671, 0.6564, 0.6508], ["O", 0.5481, 0.5688, 0.7572], ["O", 0.4627, 0.222, 0.6881], ["O", 0.8465, 0.71, 0.9634], ["O", 0.2835, 0.0862, 0.8638], ["O", 0.8864, 0.413, 0.8559], ["Nd", 0.6327, 0.0216, 0.7647], ["O", 0.4317, 0.9808, 0.8502], ["O", 0.639, 0.2862, 0.8751], ["O", 0.4673, 0.798, 0.8842], ["O", 0.092, 0.7315, 0.638], ["O", 0.5312, 0.5134, 0.9633], ["O", 0.01, 0.4751, 0.9624], ["O", 0.1969, 0.8268, 0.8733], ["Nd", 0.3441, 0.4461, 0.6753], ["O", 0.22, 0.1839, 0.6901], ["O", 0.1189, 0.3163, 0.9656], ["O", 0.7339, 0.3591, 0.6408], ["O", 0.6613, 0.6343, 0.6828], ["O", 0.549, 0.2754, 0.8177], ["O", 0.8621, 0.211, 0.9592], ["Nd", 0.6407, 0.7841, 0.7181], ["P", 0.9821, 0.7095, 0.7611], ["Nd", 0.0026, 0.0304, 0.7482], ["Nd", 0.12, 0.0957, 0.8265], ["O", 0.0668, 0.125, 0.8934], ["O", 0.9079, 0.9249, 0.7032], ["O", 0.2154, 0.0421, 0.7783], ["P", 0.3246, 0.9767, 0.8716], ["O", 0.8282, 0.413, 0.9098], ["O", 0.1929, 0.8479, 0.8105], ["O", 0.3045, 0.6315, 0.6424], ["P", 0.8553, 0.8464, 0.9516], ["O", 0.4676, 0.377, 0.9046], ["O", 0.7196, 0.2498, 0.7373], ["Nd", 0.3799, 0.8278, 0.6741], ["O", 0.5055, 0.0051, 0.6418], ["O", 0.7369, 0.0953, 0.8879], ["O", 0.2503, 0.3161, 0.8421], ["Nd", 0.096, 0.356, 0.8699], ["O", 0.3222, 0.5459, 0.892], ["Nd", 0.6422, 0.1581, 0.9254], ["Nd", 0.721, 0.7763, 0.8058], ["O", 0.2808, 0.4703, 0.7651], ["O", 0.1802, 0.8542, 0.9563], ["O", 0.4442, 0.7253, 0.7583], ["O", 0.5372, 0.5253, 0.638], ["O", 0.3316, 0.6342, 0.9598], ["O", 0.0451, 0.3592, 0.9199], ["Nd", 0.6795, 0.3931, 0.7831], ["O", 0.7777, 0.5496, 0.8743], ["O", 0.4592, 0.6099, 0.8034], ["O", 0.9279, 0.6671, 0.7311], ["O", 0.7612, 0.9086, 0.7614], ["O", 0.6596, 0.788, 0.6419], ["Nd", 0.9646, 0.6763, 0.8354], ["O", 0.0072, 0.9769, 0.6434], ["O", 0.3863, 0.0141, 0.9028], ["O", 0.7466, 0.5806, 0.8139], ["Nd", 0.6811, 0.1402, 0.8398], ["O", 0.2558, 0.9796, 0.6792], ["P", 0.0057, 0.3422, 0.9511], ["O", 0.9595, 0.592, 0.7817], ["Nd", 0.4797, 0.3775, 0.8543], ["O", 0.8039, 0.6669, 0.6395], ["O", 0.8767, 0.8426, 0.9195], ["O", 0.8794, 0.3536, 0.6964], ["Nd", 0.9823, 0.1313, 0.6733], ["O", 0.5774, 0.9507, 0.7071], ["Nd", 0.3388, 0.4318, 0.9366], ["P", 0.3169, 0.1379, 0.6754], ["O", 0.6589, 0.3308, 0.9583], ["O", 0.5264, 0.6412, 0.8571], ["Nd", 0.3707, 0.7466, 0.8314], ["O", 0.7254, 0.8525, 0.9607], ["O", 0.6111, 0.9222, 0.8135], ["O", 0.3023, 0.1952, 0.9592], ["O", 0.1463, 0.4171, 0.6951], ["Nd", 0.8478, 0.9757, 0.8803], ["Nd", 0.6541, 0.187, 0.6737], ["Nd", 0.182, 0.0458, 0.9247], ["O", 0.5, 0.976, 0.9573], ["Nd", 0.317, 0.7875, 0.9307], ["O", 0.395, 0.9612, 0.7756], ["Nd", 0.0518, 0.4919, 0.6591], ["P", 0.8691, 0.2937, 0.7269], ["O", 0.9887, 0.9782, 0.9629], ["O", 0.836, 0.166, 0.6439], ["O", 0.7772, 0.2421, 0.7947], ["O", 0.9425, 0.1725, 0.8409], ["O", 0.5685, 0.6675, 0.9112], ["O", 0.1497, 0.3352, 0.6418]]}, "structure_after_r2scan": {"lattice_angstrom": [[9.567, 5.524, 0.0], [-9.567, 5.524, 0.0], [0.0, 0.0, 46.582]], "sites_fractional": [["Ga", 0.0002, 0.5024, 0.5921], ["Ga", 0.1635, 0.8282, 0.6027], ["Ga", 0.0017, 0.9981, 0.6055], ["Ga", 0.164, 0.3303, 0.6032], ["Ga", 0.3313, 0.6597, 0.6032], ["Ga", 0.3335, 0.1641, 0.6027], ["Ga", 0.5034, 0.4981, 0.5996], ["Ga", 0.666, 0.8326, 0.6011], ["Ga", 0.498, 0.9984, 0.6027], ["Ga", 0.6793, 0.3351, 0.6056], ["Ga", 0.8345, 0.6703, 0.6006], ["Ga", 0.8308, 0.164, 0.6072], ["N", 0.1711, 0.6659, 0.5866], ["N", 0.3299, 0.9968, 0.5888], ["N", 0.1665, 0.1653, 0.5894], ["N", 0.3339, 0.4947, 0.5886], ["N", 0.4976, 0.8293, 0.5891], ["N", 0.5068, 0.3309, 0.5901], ["N", 0.6675, 0.6668, 0.587], ["N", 0.8349, 0.0009, 0.5903], ["N", 0.6683, 0.1647, 0.5896], ["N", 0.8333, 0.5047, 0.5873], ["N", 0.9998, 0.8341, 0.5884], ["N", 0.9956, 0.3304, 0.5889], ["Ga", 0.17, 0.6694, 0.5452], ["Ga", 0.3331, 0.9998, 0.5471], ["Ga", 0.1663, 0.1657, 0.5475], ["Ga", 0.3329, 0.4993, 0.5468], ["Ga", 0.4997, 0.8332, 0.5471], ["Ga", 0.5012, 0.332, 0.5474], ["Ga", 0.6669, 0.6673, 0.5457], ["Ga", 0.8345, 0.001, 0.5479], ["Ga", 0.6675, 0.1664, 0.5478], ["Ga", 0.8302, 0.5003, 0.5453], ["Ga", 0.0003, 0.8345, 0.5469], ["Ga", 0.9988, 0.3294, 0.5463], ["N", 0.0, 0.5, 0.5328], ["N", 0.1667, 0.8333, 0.5328], ["N", 0.0, 0.0, 0.5328], ["N", 0.1667, 0.3333, 0.5328], ["N", 0.3333, 0.6667, 0.5328], ["N", 0.3333, 0.1667, 0.5328], ["N", 0.5, 0.5, 0.5328], ["N", 0.6667, 0.8333, 0.5328], ["N", 0.5, 0.0, 0.5328], ["N", 0.6667, 0.3333, 0.5328], ["N", 0.8333, 0.6667, 0.5328], ["N", 0.8333, 0.1667, 0.5328], ["Ga", 0.0, 0.5, 0.4908], ["Ga", 0.1667, 0.8333, 0.4908], ["Ga", 0.0, 0.0, 0.4908], ["Ga", 0.1667, 0.3333, 0.4908], ["Ga", 0.3333, 0.6667, 0.4908], ["Ga", 0.3333, 0.1667, 0.4908], ["Ga", 0.5, 0.5, 0.4908], ["Ga", 0.6667, 0.8333, 0.4908], ["Ga", 0.5, 0.0, 0.4908], ["Ga", 0.6667, 0.3333, 0.4908], ["Ga", 0.8333, 0.6667, 0.4908], ["Ga", 0.8333, 0.1667, 0.4908], ["N", 0.1667, 0.6667, 0.4771], ["N", 0.3333, 1.0, 0.4771], ["N", 0.1667, 0.1667, 0.4771], ["N", 0.3333, 0.5, 0.4771], ["N", 0.5, 0.8333, 0.4771], ["N", 0.5, 0.3333, 0.4771], ["N", 0.6667, 0.6667, 0.4771], ["N", 0.8333, 1.0, 0.4771], ["N", 0.6667, 0.1667, 0.4771], ["N", 0.8333, 0.5, 0.4771], ["N", 0.0, 0.8333, 0.4771], ["N", 1.0, 0.3333, 0.4771], ["Ga", 0.1667, 0.6667, 0.4351], ["Ga", 0.3333, 1.0, 0.4351], ["Ga", 0.1667, 0.1667, 0.4351], ["Ga", 0.3333, 0.5, 0.4351], ["Ga", 0.5, 0.8333, 0.4351], ["Ga", 0.5, 0.3333, 0.4351], ["Ga", 0.6667, 0.6667, 0.4351], ["Ga", 0.8333, 1.0, 0.4351], ["Ga", 0.6667, 0.1667, 0.4351], ["Ga", 0.8333, 0.5, 0.4351], ["Ga", 0.0, 0.8333, 0.4351], ["Ga", 1.0, 0.3333, 0.4351], ["N", 0.0, 0.5, 0.4213], ["N", 0.1667, 0.8333, 0.4213], ["N", 0.0, 0.0, 0.4213], ["N", 0.1667, 0.3333, 0.4213], ["N", 0.3333, 0.6667, 0.4213], ["N", 0.3333, 0.1667, 0.4213], ["N", 0.5, 0.5, 0.4213], ["N", 0.6667, 0.8333, 0.4213], ["N", 0.5, 0.0, 0.4213], ["N", 0.6667, 0.3333, 0.4213], ["N", 0.8333, 0.6667, 0.4213], ["N", 0.8333, 0.1667, 0.4213], ["Ga", 0.0, 0.5, 0.3793], ["Ga", 0.1667, 0.8333, 0.3793], ["Ga", 0.0, 0.0, 0.3793], ["Ga", 0.1667, 0.3333, 0.3793], ["Ga", 0.3333, 0.6667, 0.3793], ["Ga", 0.3333, 0.1667, 0.3793], ["Ga", 0.5, 0.5, 0.3793], ["Ga", 0.6667, 0.8333, 0.3793], ["Ga", 0.5, 0.0, 0.3793], ["Ga", 0.6667, 0.3333, 0.3793], ["Ga", 0.8333, 0.6667, 0.3793], ["Ga", 0.8333, 0.1667, 0.3793], ["N", 0.1667, 0.6667, 0.3656], ["N", 0.3333, 1.0, 0.3656], ["N", 0.1667, 0.1667, 0.3656], ["N", 0.3333, 0.5, 0.3656], ["N", 0.5, 0.8333, 0.3656], ["N", 0.5, 0.3333, 0.3656], ["N", 0.6667, 0.6667, 0.3656], ["N", 0.8333, 1.0, 0.3656], ["N", 0.6667, 0.1667, 0.3656], ["N", 0.8333, 0.5, 0.3656], ["N", 0.0, 0.8333, 0.3656], ["N", 1.0, 0.3333, 0.3656], ["H", 0.3333, 1.0, 0.3437], ["H", 0.1667, 0.1667, 0.3437], ["H", 0.3333, 0.5, 0.3437], ["H", 0.5, 0.8333, 0.3437], ["H", 0.6667, 0.6667, 0.3437], ["H", 0.6667, 0.1667, 0.3437], ["H", 0.8333, 0.5, 0.3437], ["H", 0.0, 0.8333, 0.3437], ["H", 1.0, 0.3333, 0.3437], ["Ga", 0.0022, 0.5046, 0.0022], ["Ga", 0.1707, 0.8399, 0.9959], ["Ga", 0.003, 0.0033, 0.0033], ["Ga", 0.1621, 0.3326, 0.0045], ["Ga", 0.3339, 0.6624, 0.9982], ["Ga", 0.3337, 0.1753, 0.9969], ["Ga", 0.5048, 0.5027, 0.0017], ["Ga", 0.6699, 0.8363, 0.9999], ["Ga", 0.4995, 0.9988, 0.9968], ["Ga", 0.6628, 0.3338, 0.9977], ["Ga", 0.8359, 0.6723, 0.0026], ["Ga", 0.8351, 0.1732, 0.0003], ["N", 0.1709, 0.6732, 0.0126], ["N", 0.3362, 0.0067, 0.0114], ["N", 0.1671, 0.1681, 0.0149], ["N", 0.3334, 0.4986, 0.0144], ["N", 0.5013, 0.8327, 0.0123], ["N", 0.4999, 0.3333, 0.014], ["N", 0.6703, 0.6729, 0.015], ["N", 0.8349, 0.0063, 0.0137], ["N", 0.6659, 0.167, 0.0122], ["N", 0.8322, 0.5022, 0.013], ["N", 0.0057, 0.8363, 0.0143], ["N", 0.9965, 0.3358, 0.0161], ["Ga", 0.1683, 0.6691, 0.0549], ["Ga", 0.3338, 0.0012, 0.0539], ["Ga", 0.1681, 0.1667, 0.0564], ["Ga", 0.3341, 0.501, 0.056], ["Ga", 0.5, 0.8335, 0.0547], ["Ga", 0.4995, 0.3322, 0.0553], ["Ga", 0.6669, 0.6677, 0.0563], ["Ga", 0.833, 0.001, 0.0558], ["Ga", 0.6657, 0.1664, 0.0547], ["Ga", 0.8322, 0.4993, 0.0555], ["Ga", 0.0021, 0.8334, 0.0559], ["Ga", 0.9987, 0.3332, 0.057], ["N", 0.0, 0.5, 0.0695], ["N", 0.1667, 0.8333, 0.0695], ["N", 0.0, 0.0, 0.0695], ["N", 0.1667, 0.3333, 0.0695], ["N", 0.3333, 0.6667, 0.0695], ["N", 0.3333, 0.1667, 0.0695], ["N", 0.5, 0.5, 0.0695], ["N", 0.6667, 0.8333, 0.0695], ["N", 0.5, 0.0, 0.0695], ["N", 0.6667, 0.3333, 0.0695], ["N", 0.8333, 0.6667, 0.0695], ["N", 0.8333, 0.1667, 0.0695], ["Ga", 0.0, 0.5, 0.1115], ["Ga", 0.1667, 0.8333, 0.1115], ["Ga", 0.0, 0.0, 0.1115], ["Ga", 0.1667, 0.3333, 0.1115], ["Ga", 0.3333, 0.6667, 0.1115], ["Ga", 0.3333, 0.1667, 0.1115], ["Ga", 0.5, 0.5, 0.1115], ["Ga", 0.6667, 0.8333, 0.1115], ["Ga", 0.5, 0.0, 0.1115], ["Ga", 0.6667, 0.3333, 0.1115], ["Ga", 0.8333, 0.6667, 0.1115], ["Ga", 0.8333, 0.1667, 0.1115], ["N", 0.1667, 0.6667, 0.1253], ["N", 0.3333, 1.0, 0.1253], ["N", 0.1667, 0.1667, 0.1253], ["N", 0.3333, 0.5, 0.1253], ["N", 0.5, 0.8333, 0.1253], ["N", 0.5, 0.3333, 0.1253], ["N", 0.6667, 0.6667, 0.1253], ["N", 0.8333, 1.0, 0.1253], ["N", 0.6667, 0.1667, 0.1253], ["N", 0.8333, 0.5, 0.1253], ["N", 0.0, 0.8333, 0.1253], ["N", 1.0, 0.3333, 0.1253], ["Ga", 0.1667, 0.6667, 0.1673], ["Ga", 0.3333, 1.0, 0.1673], ["Ga", 0.1667, 0.1667, 0.1673], ["Ga", 0.3333, 0.5, 0.1673], ["Ga", 0.5, 0.8333, 0.1673], ["Ga", 0.5, 0.3333, 0.1673], ["Ga", 0.6667, 0.6667, 0.1673], ["Ga", 0.8333, 1.0, 0.1673], ["Ga", 0.6667, 0.1667, 0.1673], ["Ga", 0.8333, 0.5, 0.1673], ["Ga", 0.0, 0.8333, 0.1673], ["Ga", 1.0, 0.3333, 0.1673], ["N", 0.0, 0.5, 0.181], ["N", 0.1667, 0.8333, 0.181], ["N", 0.0, 0.0, 0.181], ["N", 0.1667, 0.3333, 0.181], ["N", 0.3333, 0.6667, 0.181], ["N", 0.3333, 0.1667, 0.181], ["N", 0.5, 0.5, 0.181], ["N", 0.6667, 0.8333, 0.181], ["N", 0.5, 0.0, 0.181], ["N", 0.6667, 0.3333, 0.181], ["N", 0.8333, 0.6667, 0.181], ["N", 0.8333, 0.1667, 0.181], ["Ga", 0.0, 0.5, 0.223], ["Ga", 0.1667, 0.8333, 0.223], ["Ga", 0.0, 0.0, 0.223], ["Ga", 0.1667, 0.3333, 0.223], ["Ga", 0.3333, 0.6667, 0.223], ["Ga", 0.3333, 0.1667, 0.223], ["Ga", 0.5, 0.5, 0.223], ["Ga", 0.6667, 0.8333, 0.223], ["Ga", 0.5, 0.0, 0.223], ["Ga", 0.6667, 0.3333, 0.223], ["Ga", 0.8333, 0.6667, 0.223], ["Ga", 0.8333, 0.1667, 0.223], ["N", 0.1667, 0.6667, 0.2368], ["N", 0.3333, 1.0, 0.2368], ["N", 0.1667, 0.1667, 0.2368], ["N", 0.3333, 0.5, 0.2368], ["N", 0.5, 0.8333, 0.2368], ["N", 0.5, 0.3333, 0.2368], ["N", 0.6667, 0.6667, 0.2368], ["N", 0.8333, 1.0, 0.2368], ["N", 0.6667, 0.1667, 0.2368], ["N", 0.8333, 0.5, 0.2368], ["N", 0.0, 0.8333, 0.2368], ["N", 1.0, 0.3333, 0.2368], ["H", 0.3333, 1.0, 0.2587], ["H", 0.1667, 0.1667, 0.2587], ["H", 0.3333, 0.5, 0.2587], ["H", 0.5, 0.8333, 0.2587], ["H", 0.6667, 0.6667, 0.2587], ["H", 0.6667, 0.1667, 0.2587], ["H", 0.8333, 0.5, 0.2587], ["H", 0.0, 0.8333, 0.2587], ["H", 1.0, 0.3333, 0.2587], ["P", 0.7855, 0.4184, 0.8818], ["P", 0.3959, 0.6098, 0.7717], ["O", 0.0971, 0.6559, 0.6897], ["O", 0.1575, 0.5249, 0.8351], ["P", 0.2178, 0.8949, 0.7898], ["O", 0.3373, 0.1809, 0.6419], ["O", 0.3641, 0.6443, 0.7009], ["O", 0.0455, 0.1675, 0.7871], ["Nd", 0.6726, 0.515, 0.9294], ["Nd", 0.0082, 0.8142, 0.6763], ["P", 0.4898, 0.6738, 0.888], ["O", 0.9052, 0.7727, 0.779], ["O", 0.1292, 0.7739, 0.7652], ["Nd", 0.1571, 0.5695, 0.7285], ["Nd", 0.0182, 0.348, 0.8007], ["O", 0.9581, 0.3723, 0.75], ["O", 0.8679, 0.1408, 0.7245], ["O", 0.8909, 0.8668, 0.8407], ["P", 0.6636, 0.6656, 0.6522], ["O", 0.5007, 0.5787, 0.7567], ["O", 0.4759, 0.2148, 0.6864], ["O", 0.8421, 0.7098, 0.9621], ["O", 0.2244, 0.0285, 0.8696], ["O", 0.8767, 0.4161, 0.8574], ["Nd", 0.6042, 0.0075, 0.7749], ["O", 0.4198, 0.9861, 0.8528], ["O", 0.6343, 0.2907, 0.8795], ["O", 0.4839, 0.8099, 0.8867], ["O", 0.1284, 0.7705, 0.6393], ["O", 0.5259, 0.5172, 0.9635], ["O", 0.0093, 0.4795, 0.963], ["O", 0.2212, 0.8012, 0.8811], ["Nd", 0.3252, 0.4621, 0.6725], ["O", 0.2494, 0.219, 0.6874], ["O", 0.1199, 0.3222, 0.9652], ["O", 0.7593, 0.3594, 0.6409], ["O", 0.6553, 0.6604, 0.6845], ["O", 0.5475, 0.2621, 0.8224], ["O", 0.8628, 0.2173, 0.9582], ["Nd", 0.5862, 0.7771, 0.7196], ["P", 0.9589, 0.6773, 0.7677], ["Nd", 0.9603, 0.9978, 0.7545], ["Nd", 0.1166, 0.101, 0.8287], ["O", 0.076, 0.1446, 0.8983], ["O", 0.963, 0.9518, 0.7069], ["O", 0.1739, 0.0037, 0.7857], ["P", 0.3132, 0.9617, 0.8761], ["O", 0.8281, 0.4168, 0.9127], ["O", 0.1668, 0.8159, 0.8184], ["O", 0.306, 0.6306, 0.6418], ["P", 0.8559, 0.8494, 0.9506], ["O", 0.4659, 0.3841, 0.9053], ["O", 0.697, 0.2146, 0.7431], ["Nd", 0.3348, 0.8123, 0.6713], ["O", 0.4903, 0.9945, 0.6414], ["O", 0.7371, 0.1032, 0.8898], ["O", 0.2699, 0.312, 0.8456], ["Nd", 0.1191, 0.3654, 0.8716], ["O", 0.3329, 0.5593, 0.8941], ["Nd", 0.6399, 0.1643, 0.9262], ["Nd", 0.6872, 0.7641, 0.8097], ["O", 0.2409, 0.4959, 0.7695], ["O", 0.1833, 0.8554, 0.9564], ["O", 0.4096, 0.7435, 0.7567], ["O", 0.5349, 0.5293, 0.6402], ["O", 0.3302, 0.6357, 0.9596], ["O", 0.0517, 0.3748, 0.9197], ["Nd", 0.6814, 0.3772, 0.7877], ["O", 0.7726, 0.5525, 0.8782], ["O", 0.4371, 0.6436, 0.8034], ["O", 0.9117, 0.6155, 0.7387], ["O", 0.7218, 0.8898, 0.7642], ["O", 0.6589, 0.7941, 0.6409], ["Nd", 0.9238, 0.6742, 0.8381], ["O", 0.0044, 0.9831, 0.6443], ["O", 0.3861, 0.0237, 0.9059], ["O", 0.7011, 0.5615, 0.8186], ["Nd", 0.6661, 0.1422, 0.8446], ["O", 0.2493, 0.9899, 0.6807], ["P", 0.0075, 0.35, 0.9505], ["O", 0.933, 0.5675, 0.7914], ["Nd", 0.5003, 0.3979, 0.855], ["O", 0.8006, 0.67, 0.6418], ["O", 0.8808, 0.8533, 0.9186], ["O", 0.8446, 0.3324, 0.7007], ["Nd", 0.0008, 0.1402, 0.6778], ["O", 0.5486, 0.9404, 0.6998], ["Nd", 0.3355, 0.4333, 0.9367], ["P", 0.3287, 0.1487, 0.6746], ["O", 0.6536, 0.3324, 0.959], ["O", 0.5277, 0.647, 0.8574], ["Nd", 0.3501, 0.7429, 0.8386], ["O", 0.728, 0.8578, 0.9605], ["O", 0.6045, 0.9267, 0.82], ["O", 0.3015, 0.2035, 0.9593], ["O", 0.1124, 0.3942, 0.6948], ["Nd", 0.8616, 0.9995, 0.8816], ["Nd", 0.642, 0.1512, 0.6746], ["Nd", 0.1798, 0.048, 0.9253], ["O", 0.5059, 0.9811, 0.9577], ["Nd", 0.3258, 0.7964, 0.9309], ["O", 0.3696, 0.9449, 0.7846], ["Nd", 0.9969, 0.4512, 0.6614], ["P", 0.8434, 0.2654, 0.7301], ["O", 0.9907, 0.9774, 0.9629], ["O", 0.8418, 0.1642, 0.6469], ["O", 0.7671, 0.2308, 0.7996], ["O", 0.9607, 0.1818, 0.8436], ["O", 0.584, 0.6729, 0.9113], ["O", 0.1386, 0.3354, 0.6416]]}, "definitions": "The barrier for holes is the channel's valence edge less the insulator's, and that for electrons is the insulator's conduction edge less the channel's. By our own rule, the glass's valence edge passes over one filled level for every 20 anions, which in oxides usually puts it 0.2 to 0.7 eV under the highest, and with nitrogen can put it further. Its conduction edge passes over up to as many empty levels that are spread over fewer than ten atoms.", "run_times": ["r²SCAN and HSE06 on the channel's crystal in our DFT code (4 atoms): 11 s on 16 vCPUs (Intel Xeon).", "melt, quench and vibrations of the glass with PET-MAD, 6 runs (101 atoms): 1,680 to 4,231 s each on 4 vCPUs (AMD EPYC).", "r²SCAN relaxation of the glass in our DFT code, 6 runs (101 atoms): 338 to 724 s each on 16 vCPUs (Intel Xeon).", "levels of the glass in our DFT code, once with HSE06 and twice with dielectric-dependent PBE0, 6 runs (101 atoms): 313 to 523 s each on 16 vCPUs (Intel Xeon).", "melt and quench of the insulator on the channel with PET-MAD, 10 runs (278 atoms): 534 to 1,595 s each on 16 vCPUs (AMD EPYC, Intel Xeon).", "r²SCAN relaxation of the stack in our DFT code, 10 runs (368 atoms): 575 to 1,674 s each on 16 vCPUs (Intel Xeon)."]}